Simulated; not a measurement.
{"formula": "Ba2WN3", "space_group": "P-1", "property": "band gap under pressure", "method": {"name": "r²SCAN, from cells of slightly less and more volume with the shape and atoms relaxed, at 0 K", "program": "dft", "known_error": "In our tests of r²SCAN on nine mostly stiff crystals without moments, the gap's dE/d ln V was on average 1.0 eV from the measured one and its dE/dP 7 meV per GPa, though a soft crystal's error per GPa can be many times that."}, "notes": ["The slopes leave out spin–orbit coupling, which can change them."], "caution": "Some of these results are doubtful; see the notes after them.", "values": {"gap_slope_with_pressure_meV_per_GPa": -3.9, "gap_slope_with_log_volume_eV": 0.3, "least_direct_gap_slope_with_log_volume_eV": 0.34, "hydrostatic_bulk_modulus_GPa": 77.2}, "structure": {"cell": {"a": 6.198, "b": 6.434, "c": 7.248, "alpha": 72.55, "beta": 68, "gamma": 63.55}, "sites": [["Ba", "2i", 0.0787, 0.192, 0.1799], ["Ba", "2i", 0.3423, 0.57, 0.292], ["W", "2i", 0.3552, 0.0601, 0.6888], ["N", "2i", 0.1132, 0.3509, 0.75], ["N", "2i", 0.3178, 0.915, 0.496], ["N", "2i", 0.4099, 0.8373, 0.9103]], "relaxed_in": "r²SCAN", "starting_structure": "a guess, made by putting other elements into a known structure and scaling its cell"}, "ground_state": {"method": "r²SCAN", "program": "dft", "energy_above_hull_meV_per_atom": 1, "band_gap_eV": 0.78, "band_gap_with_spin_orbit_eV": 0.79, "magnetic_order": "none"}, "notes_on_the_results": {"notes": ["With 2% less and more volume (steps of 0.02 in ln V), and the shape and atoms relaxed, the pressure changes by +1.62 and −1.47 GPa, which is a bulk modulus of 77.2 GPa. Each 1% of volume changes a by 0.47%, b by 0.30% and c by 0.32%, and the angles too.", "The r²SCAN gap changes by −7 meV when squeezed and by +5 meV when stretched, so dE/d ln V is 0.30 eV and dE/dP is −3.9 meV per GPa.", "The least direct gap changes by −8 meV when squeezed and by +6 meV when stretched, so its dE/d ln V is 0.34 eV and its dE/dP is −4.4 meV per GPa.", "A slope of under 1 eV in the volume is within the method's error, so even its sign is unsure.", "The remaining notes are on the crystal's structure and ground state.", "At its size, the gap in r²SCAN is typically 20 to 40% too narrow, by our tests, and can be under half the real one."]}, "run_times": {"this_property": ["r²SCAN relaxation in a fixed cell, 9 runs (12 atoms, 180 k-points): from 14 s (3 steps) to 34 s (6 steps) on 16 vCPUs (AMD EPYC), summing to 4.1 min.", "r²SCAN single point with band energies, 3 runs (12 atoms, 100 k-points, bands at 73 k-points): 9 to 12 s each on 16 vCPUs (AMD EPYC), summing to 32 s.", "Together these used 74 vCPU-minutes."]}}